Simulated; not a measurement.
{"step": "Al(CH3)F2* → AlF2* + CH3*", "face": "Ni₂Al₃(10-11)", "about": "Part of a network of reactions for the thermal atomic layer deposition of Ni2Al3 on itself. The slab was cut from the crystal at rev-vdW-DF2's lattice (a = 4.023, c = 4.895 Å), and is 8.5 Å thick, with its lowest 56% of atoms held and Al outermost. In rev-vdW-DF2 it had the lowest surface energy of 27 endings of 9 low-index faces that aren't polar, each in its smallest cell, at chemical potentials midway between those of the film's equilibria with its two neighbouring solids. In rev-vdW-DF2's tests of this slab with Cl, CO and an adatom, a finer k-mesh than the energies' moved an energy of adsorption by up to 0.01 eV (0.9%), a wider cell (where the site was the same) by 0.01 eV (0.9%), and more held layers by 0.04 eV (2.9%), where the percentages are of those energies' mean size.", "method": "Plane-wave PAW DFT in our DFT code. rev-vdW-DF2 made the structures and vibrations, from starts that learned potentials proposed, and r²SCAN+rVV10, optB88-vdW and RPBE are single points on those structures. optB88-vdW is close kin to rev-vdW-DF2, so their agreement shows little, and RPBE has no dispersion, so it binds large fragments too weakly. A star marks what is adsorbed. Each fragment is alone in its cell on a clean face, where a film that grows is crowded and rough. Energies are electronic, with no zero-point energy unless they say so. The slab is Al60Ni30, with its lowest 50 atoms held, in a cell of 1.21 nm² by 25 Å, with a dipole correction. Its k-mesh is 2×2 shifted for structures and 3×3 for energies, which are extrapolated from a Gaussian smearing of 0.2 eV. Each energy had a search for lower electronic states. rev-vdW-DF2's also tested for a magnet, and the other methods have spin only where it found one. Wavenumbers are with the slab held still, so by the reduced mass the stretch of a bond to one of its atoms is too low, by up to about half where that atom is much the lighter. Reactants and products are each at their lowest found, and apart, from runs that aren't among those timed here. Free molecules and solids were relaxed in rev-vdW-DF2 too, in cells and meshes of their own, and each method has one cutoff for them and the slab. Atoms count as bonded within 1.22 times the sum of their covalent radii plus 0.1 Å, and hollows of different stacking aren't told apart.", "search": "The learned potential PET-MAD began 18 scans and 40 guesses with the bonds half made, and refined the lowest, which it also tried at 24 other places. Another learned potential climbed from 32 copies of the lowest tops. DFT tried 3 of the lowest paths, and a lower one may exist. Moves between sites and conformers are taken to be faster than the step. One calculator jumped between all these structures, which is the likely cause of any warning on its trajectory's energy.", "known_errors": ["Against 15 barriers of small molecules on Ru, Rh, Ir and NiAl, derived from measurements (three are those of functionals that match molecular beams, one of them RPBE), the mean absolute error was 0.41 eV (46% of the mean size) in rev-vdW-DF2, 0.50 (55%) in r²SCAN+rVV10, 0.35 (39%) in optB88-vdW and 0.16 (18%) in RPBE. On average rev-vdW-DF2 put the 7 from the gas 0.56 eV (77%) too low, the 5 splittings on the surface 0.29 eV (31%) too low and the 3 recombinations 0.28 eV (22%) too high. In rev-vdW-DF2, 29 differences between them of over 0.2 eV (0.87 on average) were 58% off, and 86% had the right sign. So rev-vdW-DF2 missed our pass mark (0.2 eV and 25%, with differences under 50% off and 85% right in sign). RPBE met it. Trends between faces are barely tested. No measured case had a halogen, a precursor or a large ligand, or was on Mo or a silicide.", "In all 26 whole reactions that were checked against tabulated enthalpies (of metal halides, carbonyls and RuO₄), all four methods put the way from the gaseous precursor to the film too far uphill, by a mean 1.6 to 1.9 eV a molecule (47% to 57% of the mean size). Their spread doesn't show this error, and how it's shared among the steps is unknown.", "A random 162 steps were searched again on PET-MAD alone, about three times as hard and from another seed. In rev-vdW-DF2 its top was over 0.1 eV lower (about 14% of a typical barrier) in 24, and that much higher in 11. Only 10 of the lower ones were converged saddles that lead to the products, and those were at most 0.5 eV lower.", "As a test of the program alone, VASP made r²SCAN+rVV10 single points on the same structures for 1099 steps of smaller fragments without spin. Its barriers differed from our DFT code's by a mean 0.004 eV (0.6% of their mean size), and by at most 0.03."], "outcome": "The top is a saddle that was converged on DFT's forces, with a negative curvature along its mode. DFT relaxations from its two sides gave the structures before and after it. Those could stop at 0.05 eV/Å, so either may be a shelf and no true minimum.", "top_above_the_reactants_eV": {"r²SCAN+rVV10": 0.9, "optB88-vdW": 0.92, "RPBE": 0.95}, "top_above_the_free_molecule_eV": {"r²SCAN+rVV10": -1.68, "optB88-vdW": -1.51, "RPBE": -0.81, "signs": "agree"}, "reaction_energy_eV": {"rev-vdW-DF2": 0.39, "r²SCAN+rVV10": 0.49, "optB88-vdW": 0.42, "RPBE": 0.34, "range": "0.15 eV, 37% of their mean size (0.10 eV without RPBE)", "signs": "agree"}, "rates": {"about": "By transition-state theory, at kT/h over the highest in free energy of the top and the two sides, with no tunnelling, diffusion or count of equivalent paths. Where two fragments meet, a constant is per site, and is to be multiplied by both coverages. The adsorbate's atoms vibrate harmonically on a rigid slab, with imaginary modes and those under 50 cm⁻¹ raised to that, which understates the entropy of what is loosely bound.", "°C": [200, 300, 400], "forward": {"rev-vdW-DF2_zero_point_change_to_the_top_eV": -0.03, "rev-vdW-DF2_prefactor_over_the_top_at_300_°C_per_s": "3.1e+12", "log10_rate_constant_per_s": {"rev-vdW-DF2": [3.5, 5.1, 6.2], "r²SCAN+rVV10": [3.2, 4.9, 6.0], "optB88-vdW": [3.0, 4.6, 5.8], "RPBE": [2.7, 4.4, 5.6], "range": [0.8, 0.7, 0.6], "range_without_RPBE": [0.5, 0.5, 0.4]}}, "backward": {"rev-vdW-DF2_zero_point_change_to_the_top_eV": -0.01, "rev-vdW-DF2_prefactor_over_the_top_at_300_°C_per_s": "6.2e+11", "log10_rate_constant_per_s": {"rev-vdW-DF2": [6.8, 7.7, 8.3], "r²SCAN+rVV10": [7.6, 8.3, 8.8], "optB88-vdW": [6.5, 7.4, 8.1], "RPBE": [5.4, 6.5, 7.3], "range": [2.2, 1.8, 1.5], "range_without_RPBE": [1.1, 0.9, 0.7]}}, "from_the_gas": {"about": "Of an ideal gas that is trapped at every collision, and then either leaves or takes this step, on 15 sites a nm².", "collisions_per_site_and_s_at_10_Pa": [9000.0, 8200.0, 7600.0], "log10_chance_per_collision": {"rev-vdW-DF2": [0.0, 0.0, 0.0], "r²SCAN+rVV10": [0.0, 0.0, 0.0], "optB88-vdW": [0.0, 0.0, 0.0], "RPBE": [0.0, 0.0, 0.0], "range": [0.0, 0.0, 0.0], "range_without_RPBE": [0.0, 0.0, 0.0]}}}, "in_rev-vdW-DF2": {"apart": {"Al(CH3)F2*": "Al to 1 Al; F to 1 Al (×2)", "AlF2*": "Al to 3 Al; F to 1 Al", "CH3*": "C to 1 Al"}, "along_the_path": {"before": {"eV_against_the_top_on_the_structures_mesh": -0.04, "parting_Al1–C2_Å": 2.18, "bonded": "Al to 3 Al; C to 1 Al; F to 1 Al"}, "top": {"eV_against_the_top_on_the_structures_mesh": 0.0, "parting_Al1–C2_Å": 2.59, "bonded": "Al to 2 Al; C to 1 Al; F to 1 Al"}, "after": {"eV_against_the_top_on_the_structures_mesh": -0.15, "parting_Al1–C2_Å": 4.21, "bonded": "Al to 3 Al; C to 1 Al; F to 1 Al"}}, "at_the_top": {"bonds_to_the_slab_Å": {"Al1–Al(s)": [2.51, 3.0], "C2–Al(s)": [2.05], "F6–Al(s)": [1.9]}, "own_bonds_Å": {"C2–H3": 1.1, "C2–H4": 1.11, "C2–H5": 1.11, "Al1–F6": 1.84, "Al1–F7": 1.67}, "bader_charge_e": -1.47, "bader_charges_e": {"Al1": 1.17, "C2": -0.78, "H3": 0.01, "H4": 0.01, "H5": -0.03, "F6": -0.97, "F7": -0.88}, "work_function_eV": {"clean": 3.87, "with_it": 4.36}, "largest_move_of_a_slab_atom_Å": 0.38, "wavenumbers_cm-1": "48i 78 92 116 151 159 184 216 222 341 415 453 499 616 802 1185 1384 1407 2853 2892 2972", "structure_Å": "Al1 0.00 0.00 2.30; C2 1.04 -2.37 2.29; H3 1.74 -1.84 2.96; H4 1.28 -3.45 2.41; H5 0.02 -2.33 2.75; F6 -1.77 -0.38 1.93; F7 0.06 0.17 3.96; Al(s) 0.75 0.58 -0.02; Al(s) -2.02 -0.02 0.09; Al(s) 1.28 -2.12 0.27"}}, "notes": ["No barrier was sought between the gas and its adsorbed state."], "run_times": ["a search for a fragment's poses with the learned potential PET-MAD (97 atoms): 536 s on 16 vCPUs (AMD EPYC).", "a search for a step's saddles with the learned potential PET-MAD (97 atoms): 1,593 s on 16 vCPUs (Intel Xeon).", "rev-vdW-DF2 search for a saddle and its ends in our DFT code, with the learned potential PET-MAD choosing the steps, 2 runs (97 atoms): 330 to 749 s each on 16 vCPUs (AMD EPYC).", "rev-vdW-DF2 relaxation of a slab in our DFT code (90 atoms): 31 s on 16 vCPUs (AMD EPYC).", "rev-vdW-DF2 single point on a slab in our DFT code, with a search for lower electronic states, 3 runs (90 to 97 atoms): 43 to 650 s each on 16 vCPUs (AMD EPYC, Intel Xeon).", "r²SCAN+rVV10 single point on a slab in our DFT code, with a search for lower electronic states, 2 runs (90 to 97 atoms): 135 to 154 s each on 16 vCPUs (AMD EPYC).", "optB88-vdW single point on a slab in our DFT code, with a search for lower electronic states, 2 runs (90 to 97 atoms): 32 to 159 s each on 16 vCPUs (AMD EPYC, Intel Xeon).", "RPBE single point on a slab in our DFT code, with a search for lower electronic states, 2 runs (90 to 97 atoms): 42 to 104 s each on 16 vCPUs (AMD EPYC, Intel Xeon).", "searches for saddles and their ends with a learned potential, and not DFT (97 atoms): 15 s on one shared H100.", "rev-vdW-DF2 force constants of an adsorbate by finite differences in our DFT code, 2 runs (97 atoms): 257 to 1,008 s each on 16 vCPUs (AMD EPYC, Intel Xeon)."]}